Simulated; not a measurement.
{"formula": "CoBO3", "space_group": "R-3c", "property": "dielectric response", "method": {"name": "r²SCAN+U (U = 2.3 eV on Co) perturbation theory, at 0 K", "program": "dft", "known_error": "In our tests against measurements, in r²SCAN without a U, electronic permittivities over 5, in transition metals' compounds, were typically 16% too high (12 crystals), and static ones under 20 in those compounds were 13% off (10, mostly measured at room temperature)."}, "notes": ["The indices and the reflectance, at normal incidence, hold well below the gap and above the vibrations, and the polarisability is by Clausius and Mossotti's relation. A single permittivity is a mean over directions, and the single index and the reflectance follow from the mean electronic permittivity. The principal indices are listed lowest first, and the birefringence is their spread.", "Tensors have x along a and y in the plane of a and b, and a Born tensor is that of the atom at its site's listed position, with a row for each direction of the field.", "The listed frequencies are harmonic, at Γ and transverse, with each degenerate set given once. Stability away from Γ wasn't calculated.", "The remaining notes are on the crystal's structure and ground state.", "In a compound of low-spin Fe, Co or Ni without moments, the gap in r²SCAN+U can be too wide as well as too narrow."], "caution": "Some of these results are doubtful; see the notes after them.", "values": {"static_permittivity": 7.97, "electronic_permittivity": 5.72, "ionic_permittivity": 2.25, "refractive_index": 2.39, "principal_refractive_indices": [2.296, 2.437, 2.437], "birefringence": 0.141, "reflectance_below_the_gap": 0.168, "electronic_polarisability_Å3_per_formula_unit": 5.72, "static_permittivity_tensor": [[7.9, 0, 0], [0, 7.9, 0], [0, 0, 8.11]], "electronic_permittivity_tensor": [[5.94, 0, 0], [0, 5.94, 0], [0, 0, 5.27]], "born_charges_e": [{"site": "Co", "mean": 2.58, "tensor": [[2.33, -0.33, 0], [0.33, 2.33, 0], [0, 0, 3.07]]}, {"site": "B", "mean": 2.32, "tensor": [[2.96, 0, 0], [0, 2.96, 0], [0, 0, 1.03]]}, {"site": "O", "mean": -1.63, "tensor": [[-2.1, 0, 0], [0, -1.43, -0.67], [0, -0.51, -1.37]]}], "infrared_active_frequencies_cm-1": [299, 352, 361, 493, 547, 706, 716, 1251], "permittivity_that_each_adds": [0.01, 0.47, 0.0, 0.08, 0.38, 0.4, 0.24, 0.68], "other_optical_frequencies_cm-1": [343, 383, 435, 496, 529, 704, 736, 935, 979, 1290], "highest_polar_longitudinal_frequency_cm-1": 1358}, "structure": {"cell": {"a": 4.456, "c": 13.67}, "sites": [["Co", "6b", 0, 0, 0], ["B", "6a", 0, 0, 0.25], ["O", "18e", 0.3081, 0, 0.25]], "relaxed_in": "r²SCAN+U (U = 2.3 eV on Co)", "starting_structure": "a calculated one from the Open Quantum Materials Database"}, "ground_state": {"method": "r²SCAN+U", "program": "dft", "energy_above_hull_meV_per_atom": 49, "magnetic_order": "none"}, "notes_on_the_results": {"notes": ["The k-mesh may be coarse for the vibrations. It wasn't refined further, since a small error in their forces would change the static permittivity by under 4%.", "Of the 2.25 that the ions add to the mean permittivity, 0.68 comes from the vibration at 1251 cm⁻¹ (kinetic energy 70% B and 30% O), 0.47 from that at 352 cm⁻¹ (68% O and 31% Co) and 0.40 from that at 706 cm⁻¹ (51% B and 47% O). The polar vibrations' mean frequency, weighted by what each adds and taken over inverse squares, is 562 cm⁻¹.", "The lowest optical vibration's kinetic energy is 96% O, and the highest one's 72% B and 28% O.", "The structure's symmetry forbids piezoelectricity."]}, "run_times": {"this_property": ["r²SCAN+U DFPT Γ-point phonons, permittivity and Born charges with their ground state (10 atoms, 200 k-points, further k-points of its own for the field's response): 20 s on 16 vCPUs (AMD EPYC)."]}}